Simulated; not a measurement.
{"formula": "Zr3Ir2Zn", "space_group": "Pmma", "property": "plasma frequency and Fermi velocity", "method": {"name": "r²SCAN", "program": "The DFT code and BoltzTraP2 26.3.1", "known_error": "In our tests on 28 metals, its plasma frequencies missed the measured ones by 13% in the median and were mostly too high, most of all in the magnets Fe and FeSn, at 1.7 and 2.6 times the measured."}, "notes": ["BoltzTraP2 interpolated the bands from 1160 irreducible k-points. The sums over the Fermi surface are at 300 K, without spin–orbit coupling. The plasma frequency is Drude's, unscreened. All electrons are taken to have one mean free path λ, which isn't calculated. Correlations that make electrons heavier are left out."], "values": {"plasma_frequency_eV": 2.95, "rms_fermi_velocity_1e5_m_per_s": 4.0, "resistivity_times_mean_free_path_1e-16_ohm_m2": 24.5, "lowest_plasma_frequency_eV": 2.45, "highest_plasma_frequency_eV": 3.53, "resistivity_times_mean_free_path_along_best_axis_1e-16_ohm_m2": 18.6, "resistivity_times_mean_free_path_along_worst_axis_1e-16_ohm_m2": 33.6}, "structure": {"cell": {"a": 14.106, "b": 3.093, "c": 4.967}, "sites": [["Zr", "2e", 0.25, 0, 0.2333], ["Zr", "4i", 0.0747, 0, 0.7838], ["Ir", "4j", 0.0915, 0.5, 0.321], ["Zn", "2f", 0.25, 0.5, 0.7136]], "relaxed_in": "r²SCAN", "starting_structure": "a calculated one, made by putting other elements into a structure from the Materials Project or the Crystallography Open Database and relaxing it with the learned potential PET-OMat"}, "ground_state": {"method": "r²SCAN", "program": "dft", "energy_above_hull_meV_per_atom": 66, "magnetic_order": "none"}, "notes_on_the_results": {"notes": ["The plasma frequency is 3.53 eV along b, 2.76 along c and 2.45 along a, with a root mean square of 2.95. On their own k-mesh, these sums have 0.37 states per eV and atom at the Fermi level.", "The resistivity times λ is 18.6 × 10⁻¹⁶ Ω m² along b, 25.7 along c and 33.6 along a, with a harmonic mean of 24.5."]}, "run_times": {"this_property": ["r²SCAN single point with band energies, 8 runs (12 atoms, 216 k-points): from 12 s (bands at 81 k-points) to 25 s (bands at 580 k-points) on 16 vCPUs (AMD EPYC), summing to 2.7 min.", "BoltzTraP2, band interpolation and Boltzmann transport, 4 runs (12 atoms): from 3 s (10 bands, 81 irreducible k-points) to 11 s (11 bands, 1,160 irreducible k-points) on 4 vCPUs (AMD EPYC), summing to 23 s.", "Together these used 45 vCPU-minutes."]}}